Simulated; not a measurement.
{"material": "HfO2 with La on 6.25% of the cation sites and Nb on 6.25% of the cation sites, as a (001) film at 0% biaxial strain", "series": ["Fluorite oxides with 2 La on cation sites and 2 Nb on cation sites, in a cell of 32 formula units, as a (001) film at 0% strain: the host changes", "HfO2 with 2 X on cation sites and 2 Nb on cation sites, in a cell of 32 formula units, as a (001) film at 0% strain: the element X changes", "HfO2 with 2 La on cation sites and 2 Nb on cation sites, in a cell of 32 formula units, as a (001) film: the strain changes"], "method": "Plane-wave PAW DFT in our DFT code, with static nuclei, in a neutral periodic cell of 32 formula units, Hf28La2Nb2O64. Structures were searched with the learned potential PET-MAD, which also proposed the steps, and relaxed on r²SCAN+rVV10's forces at the k-point (¼, ¼, ¼). Values in r²SCAN, PBEsol and LDA are each relaxed again in that functional, on its own lattice, and HSE06's are single points on the r²SCAN+rVV10 structures. Energies, gaps and charges are taken on four k-points that include Γ, after a search for lower electronic states, which also tries spin in the main method, and in the others if the gap is narrow. A gap is between the last filled and the first empty level there, a defect's included. The smooth cutoff is centred at 570 eV, or 510 eV in HSE06. The film is a bulk cell with no surfaces, whose plane is held at this strain from the same composition's stress-free polar phase (positive is tensile). It can stretch and shear out of that plane. The polar phase's long axis is a, its polar and spacer layers alternate along b, and its polar axis is c. Space groups are those of the pure oxides. The starting state was tested for a plateau by relaxing its atoms further, towards 0.001 eV/Å, and then its cell if they moved, and any fall of over 0.5 meV per formula unit was kept. The reversed states and any minimum on a route weren't tested so. The cations are in one fixed quasi-random arrangement. Coordinations are Hoppe's effective ones, with their weighted bond lengths. The dopants' and vacancies' sites aren't searched again in the reversed state, so it can differ in energy. Uniform reversal is a climbing elastic band on which the rows of anions along c are held in step, as is the ions' net shift along a and b. The atoms are otherwise free. A barrier is its top over the starting state. That top wasn't tested for a second unstable direction, so a lower way may lie beside it. The polarisation is half the charge that a reversal moves along c, by Berry phases. Those phases, and the images' and the reversed state's energies, are at (¼, ¼, ¼). The steepest slope is the field along c at which the band's own path would run downhill throughout. Nothing is relaxed in a field, so it only estimates the intrinsic coercive field. Real films switch by nuclei and moving walls, at lower fields. The free path holds no atoms, and its barrier depends on the cell's size. It was searched with PET-MAD, on which its way between the saddles rests. The other methods have only the saddle that is highest in the main one.", "known_errors": ["The checks against measurements give mean differences, for r²SCAN+rVV10 unless another method is named. Our marks were set beforehand. A value's is in brackets, and changes between compositions or stresses have to be within 50% of their size, with 80% going the right way.", "The polarisation by the tetragonal route, against spontaneous ones inferred from Y-doped HfO2 films: 12% off on 3 values (mark 20%). This met our marks.", "That polarisation, against √3 times the remanent one of (111) HfO2 films with Ce, Y or Zr: 2.1 times as large on 5 values (mark 20%); the changes are 46% off; 2 of 2 go the right way. This missed our marks. A remanent value counts only the part of a film that is polar and switches.", "The steepest slope of a uniform reversal's energy against its polarisation, on the route where it's least, against the coercive fields along c of (111) HfO2 films with Ce, Y or Zr: 7.7 times as large on 5 values (mark 50%). This missed our marks. Films switch by nuclei and moving walls.", "Barriers have no measured values. Other dopants weren't checked, nor the effects of vacancies or strain.", "VASP's r²SCAN+rVV10 differs by 4% on 22 barriers (of 74 meV per formula unit on average).", "In undoped crystals, on 24 barriers (of 106 meV per formula unit on average), the differences from the RPA are 5% for r²SCAN+rVV10, 7% for r²SCAN, 5% for PBEsol, 9% for LDA and 12% for HSE06.", "The free path is searched twice, the second time harder, and the lower sound one is kept. ", "Our DFT code warns that the Berry phases' mesh is coarse, but 2×2×4 k-points changed 15 polarisations by 0.3% at most.", "Another quasi-random arrangement of the dopants changed 48 uniform barriers by 11% on average, and 37 meV per formula unit at most."], "starting_state": {"r²SCAN+rVV10": {"a_b_c_A": [5.257, 5.058, 5.081], "angles_deg": [89.5, 89.7, 90.0], "volume_per_cation_site_A3": 33.78, "by_element": {"La": {"coordination": 6.8, "bond_A": 2.368, "bader_charge_e": 2.15}, "Hf": {"coordination": 6.7, "bond_A": 2.133, "bader_charge_e": 2.73}, "Nb": {"coordination": 6.4, "bond_A": 2.043, "bader_charge_e": 2.87}, "O": {"coordination": 3.3, "bond_A": 2.131, "bader_charge_e": -1.35}}, "mean_anion_shifts_from_fluorite_A": {"tetragonal_along_a": 0.351, "polar_along_c": 0.279, "antipolar_along_c": 0.276}, "mean_stress_in_the_plane_GPa": 0.0}, "gap_eV": {"r²SCAN+rVV10": 3.48, "HSE06": 4.59}}, "uniform_reversal": {"by the tetragonal structure": {"motion": "The threefold oxygens go back through their fluorite sites, and the same layers end polar.", "barrier_meV_per_formula_unit": {"r²SCAN+rVV10": 56.0, "r²SCAN": 53.9, "PBEsol": 51.6, "LDA": 51.2, "HSE06": 50.4}, "polarisation_uC_per_cm2": {"r²SCAN+rVV10": 51.8, "r²SCAN": 49.4, "PBEsol": 51.9, "LDA": 54.4}, "steepest_slope_as_a_field_there_and_back_MV_per_cm": {"r²SCAN+rVV10": [12.8, 14.1], "r²SCAN": [11.8, 13.2], "PBEsol": [12.3, 13.4], "LDA": [12.5, 13.8]}, "reversed_state's_energy_meV_per_formula_unit": {"r²SCAN+rVV10": -5.8, "r²SCAN": -5.8, "PBEsol": -5.6, "LDA": -5.8}, "r²SCAN+rVV10": {"band": "It began as a straight one by the undistorted tetragonal structure, since a band by way of the relaxed tetragonal minimum was higher.", "anions'_mean_travel_against_the_cations_A": 0.558, "effective_charge_of_an_anion_over_that_travel_e": -1.96, "images": {"charge_switched_uC_per_cm2": [0.0, 6.3, 13.0, 20.1, 27.7, 35.5, 50.8, 68.4, 75.8, 83.3, 90.5, 97.2, 103.6], "energy_meV_per_formula_unit": [0.0, 6.8, 23.3, 41.1, 51.8, 54.7, 51.3, 55.8, 52.4, 40.2, 20.3, 1.9, -5.8], "largest_force_left_eV_per_A": 0.03}}, "top": {"r²SCAN+rVV10": {"a_b_c_A": [5.257, 5.058, 5.087], "angles_deg": [90.3, 89.3, 90.0], "volume_per_cation_site_A3": 33.82, "by_element": {"La": {"coordination": 7.6, "bond_A": 2.399, "bader_charge_e": 2.15}, "Hf": {"coordination": 6.3, "bond_A": 2.125, "bader_charge_e": 2.73}, "Nb": {"coordination": 5.1, "bond_A": 1.972, "bader_charge_e": 2.86}, "O": {"coordination": 3.1, "bond_A": 2.122, "bader_charge_e": -1.35}}, "mean_anion_shifts_from_fluorite_A": {"tetragonal_along_a": 0.294, "polar_along_c": -0.081, "antipolar_along_c": -0.073}, "mean_stress_in_the_plane_GPa": -0.8}, "gap_eV": {"r²SCAN+rVV10": 3.64, "HSE06": 4.76}}}, "with the layers changing roles": {"motion": "The spacer layers turn polar as the polar ones turn into spacers. Halfway is the Pbcn structure, or the tetragonal one where the antipolar shift vanishes.", "barrier_meV_per_formula_unit": {"r²SCAN+rVV10": 54.5, "r²SCAN": 53.2, "PBEsol": 50.2, "LDA": 49.3, "HSE06": 49.5}, "polarisation_uC_per_cm2": {"r²SCAN+rVV10": 52.1, "r²SCAN": 49.7, "PBEsol": 52.2, "LDA": 54.7}, "steepest_slope_as_a_field_there_and_back_MV_per_cm": {"r²SCAN+rVV10": [12.7, 27.5], "r²SCAN": [12.8, 26.4], "PBEsol": [14.3, 23.6], "LDA": [16.0, 30.7]}, "reversed_state's_energy_meV_per_formula_unit": {"r²SCAN+rVV10": -3.2, "r²SCAN": -3.2, "PBEsol": -3.0, "LDA": -2.9}, "antipolar_shift_near_halfway_A": {"r²SCAN+rVV10": 0.03, "r²SCAN": 0.02, "PBEsol": 0.02, "LDA": 0.01}, "r²SCAN+rVV10": {"anions'_mean_travel_against_the_cations_A": 0.561, "effective_charge_of_an_anion_over_that_travel_e": -1.96, "images": {"charge_switched_uC_per_cm2": [0.0, 4.1, 8.2, 12.6, 17.6, 23.3, 30.3, 38.0, 41.8, 46.2, 50.0, 53.1, 56.1, 59.3, 62.2, 64.1, 65.7, 70.4, 82.4, 90.2, 95.3, 98.7, 100.4, 104.3], "energy_meV_per_formula_unit": [0.0, 3.0, 11.0, 22.2, 34.5, 45.2, 52.1, 54.4, 54.4, 53.6, 53.1, 53.1, 53.2, 52.9, 51.3, 46.5, 36.8, 11.9, 32.5, 28.2, 15.6, 5.5, 0.2, -3.2], "largest_force_left_eV_per_A": 0.06}}, "top": {"r²SCAN+rVV10": {"a_b_c_A": [5.257, 5.058, 5.084], "angles_deg": [89.9, 88.9, 90.0], "volume_per_cation_site_A3": 33.79, "by_element": {"La": {"coordination": 7.6, "bond_A": 2.403, "bader_charge_e": 2.15}, "Hf": {"coordination": 6.4, "bond_A": 2.127, "bader_charge_e": 2.73}, "Nb": {"coordination": 4.7, "bond_A": 1.951, "bader_charge_e": 2.85}, "O": {"coordination": 3.1, "bond_A": 2.124, "bader_charge_e": -1.35}}, "mean_anion_shifts_from_fluorite_A": {"tetragonal_along_a": 0.289, "polar_along_c": 0.07, "antipolar_along_c": 0.065}, "mean_stress_in_the_plane_GPa": -0.8}, "gap_eV": {"r²SCAN+rVV10": 3.69, "HSE06": 4.81}}}, "across the cation planes": {"motion": "The threefold oxygens go on through a plane of cations, by the Pbcm structure. That moves charge the opposite way to the other two routes.", "barrier_meV_per_formula_unit": {"r²SCAN+rVV10": 150.9, "r²SCAN": 164.4, "PBEsol": 152.2, "LDA": 149.1, "HSE06": 178.4}, "polarisation_uC_per_cm2": {"r²SCAN+rVV10": 68.5, "r²SCAN": 70.2, "PBEsol": 68.6, "LDA": 68.2}, "steepest_slope_as_a_field_there_and_back_MV_per_cm": {"r²SCAN+rVV10": [17.0, 16.3], "r²SCAN": [17.9, 17.1], "PBEsol": [17.5, 16.8], "LDA": [18.2, 17.5]}, "reversed_state's_energy_meV_per_formula_unit": {"r²SCAN+rVV10": 1.8, "r²SCAN": 1.9, "PBEsol": 1.5, "LDA": 1.2}, "r²SCAN+rVV10": {"anions'_mean_travel_against_the_cations_A": 0.71, "effective_charge_of_an_anion_over_that_travel_e": -2.03, "images": {"charge_switched_uC_per_cm2": [0.0, 7.6, 18.0, 31.7, 48.3, 67.6, 86.8, 104.1, 118.3, 129.2, 136.9], "energy_meV_per_formula_unit": [0.0, 9.0, 39.5, 88.2, 133.0, 150.5, 133.6, 90.4, 42.6, 10.9, 1.8], "largest_force_left_eV_per_A": 0.08}}, "top": {"r²SCAN+rVV10": {"a_b_c_A": [5.257, 5.058, 4.983], "angles_deg": [90.9, 89.8, 90.0], "volume_per_cation_site_A3": 33.12, "by_element": {"La": {"coordination": 6.9, "bond_A": 2.394, "bader_charge_e": 2.13}, "Hf": {"coordination": 6.3, "bond_A": 2.126, "bader_charge_e": 2.72}, "Nb": {"coordination": 5.7, "bond_A": 2.001, "bader_charge_e": 2.86}, "O": {"coordination": 3.0, "bond_A": 2.113, "bader_charge_e": -1.34}}, "mean_anion_shifts_from_fluorite_A": {"tetragonal_along_a": 0.365, "polar_along_c": 0.618, "antipolar_along_c": 0.619}, "mean_stress_in_the_plane_GPa": 1.6}, "gap_eV": {"r²SCAN+rVV10": 3.61, "HSE06": 4.65}}}}, "easiest_uniform_route": {"r²SCAN+rVV10": "with the layers changing roles or by the tetragonal structure (within 2 meV)", "r²SCAN": "with the layers changing roles or by the tetragonal structure (within 2 meV)", "PBEsol": "with the layers changing roles or by the tetragonal structure (within 2 meV)", "LDA": "with the layers changing roles or by the tetragonal structure (within 2 meV)", "HSE06": "with the layers changing roles or by the tetragonal structure (within 2 meV)"}, "lowest_free_path_found": {"search": "PET-MAD relaxed 14 paths, towards 3 reversed states. The one that was kept, by its r²SCAN+rVV10 top, began as the route across the cation planes, taken by single rows of oxygen. It has 6 high summits in PET-MAD, of which r²SCAN+rVV10 refined 1.", "barrier_meV_per_formula_unit": {"r²SCAN+rVV10": 40.1, "r²SCAN": 42.1, "PBEsol": 38.5, "LDA": 39.2, "HSE06": 44.4}, "PET-MAD": {"deepest_well_on_the_way_under_both_polar_states_meV_per_formula_unit": 36}, "r²SCAN+rVV10": {"barrier_eV_per_cell": 1.28, "barrier_over_the_lowest_uniform_one": 0.74, "rows_of_oxygen_at_the_top": {"under a fifth of the way": 7, "on their way": 1, "over four fifths of the way": 0}}, "top": {"r²SCAN+rVV10": {"a_b_c_A": [5.257, 5.058, 5.077], "angles_deg": [91.4, 89.9, 90.0], "volume_per_cation_site_A3": 33.74, "by_element": {"La": {"coordination": 6.7, "bond_A": 2.364, "bader_charge_e": 2.14}, "Hf": {"coordination": 6.6, "bond_A": 2.132, "bader_charge_e": 2.73}, "Nb": {"coordination": 6.6, "bond_A": 2.052, "bader_charge_e": 2.87}, "O": {"coordination": 3.3, "bond_A": 2.128, "bader_charge_e": -1.35}}, "mean_anion_shifts_from_fluorite_A": {"tetragonal_along_a": 0.347, "polar_along_c": 0.368, "antipolar_along_c": 0.367}, "mean_stress_in_the_plane_GPa": 0.7}, "gap_eV": {"r²SCAN+rVV10": 3.52, "HSE06": 4.63}}}, "changes": {"from": "HfO2 with La on 6.25% of the cation sites and Nb on 6.25% of the cation sites, stress-free", "the barrier to uniform reversal by the tetragonal structure, in meV per formula unit": {"r²SCAN+rVV10": 1.3, "r²SCAN": 2.1, "PBEsol": 0.8, "LDA": 2.4, "HSE06": 3.6, "methods_agree_on_the_sign": "too close to tell"}, "the barrier to uniform reversal with the layers changing roles, in meV per formula unit": "Not compared, as the two cases' bands pass by different structures halfway.", "the barrier to uniform reversal across the cation planes, in meV per formula unit": {"r²SCAN+rVV10": 4.3, "r²SCAN": 5.8, "PBEsol": 4.9, "LDA": 3.9, "HSE06": 4.2, "methods_agree_on_the_sign": "yes"}, "the barrier on the lowest free path found, in meV per formula unit": {"r²SCAN+rVV10": -3.4, "r²SCAN": 1.1, "PBEsol": -1.9, "LDA": -1.7, "methods_agree_on_the_sign": "no", "note": "The two paths lead to different reversed states, by different routes, which the methods can rank differently."}, "the polarisation that reverses by the tetragonal structure, in μC/cm²": {"r²SCAN+rVV10": -0.5, "r²SCAN": -0.5, "PBEsol": -0.4, "LDA": -0.5, "methods_agree_on_the_sign": "yes"}, "the polarisation that reverses across the cation planes, in μC/cm²": {"r²SCAN+rVV10": 0.5, "r²SCAN": 0.5, "PBEsol": 0.5, "LDA": 0.5, "methods_agree_on_the_sign": "yes"}}, "r²SCAN+rVV10_structure_at_the_top_with_the_layers_changing_roles": {"cell_A": [[10.514, 0.0, 0.0], [0.0, 10.117, 0.0], [0.192, 0.013, 10.166]], "fractional_positions": {"La": "0.0046 0.0000 0.0162; 0.5015 0.4964 0.5157", "Hf": "0.0021 0.0000 0.5140; 0.9921 0.2494 0.2656; 0.9970 0.2490 0.7595; 0.0017 0.4982 0.0144; 0.0038 0.5002 0.5139; 0.9959 0.7431 0.2633; 0.9925 0.7431 0.7613; 0.2446 0.0081 0.2629; 0.2427 0.0062 0.7590; 0.2597 0.2469 0.0053; 0.2528 0.2486 0.5141; 0.2403 0.5080 0.7672; 0.2626 0.7542 0.0234; 0.2499 0.7564 0.5145; 0.5063 0.0057 0.0161; 0.4996 0.9965 0.5148; 0.5022 0.2440 0.2668; 0.4962 0.2418 0.7629; 0.4998 0.5033 0.0146; 0.5054 0.7529 0.2603; 0.7433 0.0087 0.2640; 0.7498 0.0012 0.7644; 0.7529 0.2536 0.0123; 0.7577 0.2479 0.5216; 0.7417 0.5051 0.2585; 0.7485 0.5018 0.7637; 0.7550 0.7559 0.0135; 0.7589 0.7459 0.5071", "Nb": "0.2413 0.5000 0.2634; 0.4963 0.7487 0.7656", "O": "0.1526 0.1396 0.1461; 0.1007 0.1383 0.3915; 0.1458 0.1220 0.6325; 0.1219 0.1483 0.8793; 0.0868 0.3892 0.1606; 0.1586 0.3933 0.3981; 0.1011 0.3758 0.6436; 0.1614 0.3931 0.9091; 0.1587 0.6192 0.1413; 0.0997 0.6356 0.3920; 0.1478 0.6253 0.6365; 0.0950 0.6313 0.8891; 0.1191 0.8639 0.1632; 0.1632 0.8974 0.4116; 0.0926 0.8780 0.6526; 0.1731 0.8780 0.8966; 0.3986 0.1416 0.1350; 0.3528 0.1040 0.3961; 0.3969 0.1292 0.6358; 0.3600 0.1050 0.8906; 0.3330 0.3956 0.1403; 0.3894 0.3500 0.3875; 0.3441 0.3709 0.6574; 0.4149 0.3539 0.9080; 0.4065 0.6409 0.1350; 0.3375 0.6162 0.3791; 0.3909 0.6431 0.6563; 0.3471 0.6096 0.8993; 0.3594 0.8909 0.1441; 0.4132 0.8500 0.4074; 0.3448 0.8816 0.6446; 0.4199 0.8527 0.9027; 0.6438 0.1283 0.1366; 0.5992 0.1237 0.3875; 0.6481 0.1126 0.6345; 0.6051 0.1405 0.8922; 0.5856 0.3860 0.1553; 0.6649 0.3690 0.3909; 0.6157 0.3621 0.6611; 0.6623 0.4017 0.9145; 0.6512 0.6261 0.1300; 0.6164 0.6403 0.3786; 0.6536 0.6332 0.6472; 0.5918 0.6418 0.8873; 0.6041 0.8820 0.1480; 0.6610 0.8871 0.4060; 0.5852 0.8735 0.6588; 0.6569 0.8944 0.9055; 0.8816 0.1361 0.1510; 0.8506 0.1092 0.3985; 0.9002 0.1257 0.6393; 0.8494 0.1292 0.8820; 0.8431 0.3787 0.1454; 0.9122 0.3566 0.4111; 0.8543 0.3736 0.6514; 0.9119 0.3646 0.9014; 0.9023 0.6273 0.1362; 0.8554 0.6083 0.3893; 0.8989 0.6233 0.6367; 0.8461 0.6163 0.8922; 0.8475 0.8688 0.1565; 0.9149 0.8554 0.4052; 0.8409 0.8744 0.6407; 0.8928 0.8595 0.8859"}}, "run_times": ["tighter r²SCAN+rVV10 relaxations of the phases in our DFT code, 7 runs (96 atoms): 64 to 126 s each on 8 vCPUs (AMD EPYC, AMD EPYC 9755).", "one route's r²SCAN+rVV10 relaxations and elastic bands in our DFT code, with starts and steps from PET-MAD, 4 runs (96 atoms): 759 to 4,330 s each on 8 vCPUs (AMD EPYC 9755).", "a search for paths with PET-MAD, and its r²SCAN+rVV10 saddles in our DFT code, 2 runs (96 atoms): 1,859 to 2,475 s each on 16 vCPUs (AMD EPYC 9755, Intel Xeon Platinum 8259CL).", "r²SCAN+rVV10 single points in our DFT code, with a search for lower electronic states and Bader charges (96 atoms): 2,678 s on 8 vCPUs (AMD EPYC 9755).", "the phases, bands and saddle relaxed again in r²SCAN, in our DFT code, with steps from PET-MAD (96 atoms): 3,787 s on 8 vCPUs (AMD EPYC 9755).", "tighter r²SCAN relaxations of the phases in our DFT code (96 atoms): 465 s on 8 vCPUs (AMD EPYC 9755).", "r²SCAN single points in our DFT code, with a search for lower electronic states (96 atoms): 1,339 s on 8 vCPUs (AMD EPYC 9755).", "the phases, bands and saddle relaxed again in PBEsol, in our DFT code, with steps from PET-MAD (96 atoms): 2,271 s on 8 vCPUs (AMD EPYC 9755).", "tighter PBEsol relaxations of the phases in our DFT code (96 atoms): 291 s on 8 vCPUs (AMD EPYC 9755).", "PBEsol single points in our DFT code, with a search for lower electronic states (96 atoms): 363 s on 8 vCPUs (AMD EPYC 9755).", "the phases, bands and saddle relaxed again in LDA, in our DFT code, with steps from PET-MAD (96 atoms): 2,988 s on 8 vCPUs (AMD EPYC 9755).", "tighter LDA relaxations of the phases in our DFT code (96 atoms): 246 s on 8 vCPUs (AMD EPYC 9755).", "LDA single points in our DFT code, with a search for lower electronic states (96 atoms): 299 s on 8 vCPUs (AMD EPYC 9755).", "HSE06 single points in our DFT code, with a search for lower electronic states (96 atoms): 90 s on one H100.", "r²SCAN+rVV10 single points in our DFT code, with a search for lower electronic states and Berry phases (96 atoms): 3,902 s on 8 vCPUs (AMD EPYC 9755).", "r²SCAN single points in our DFT code, with a search for lower electronic states and Berry phases (96 atoms): 5,769 s on 8 vCPUs (AMD EPYC 9755).", "PBEsol single points in our DFT code, with a search for lower electronic states and Berry phases (96 atoms): 1,097 s on 8 vCPUs (AMD EPYC 9755).", "LDA single points in our DFT code, with a search for lower electronic states and Berry phases (96 atoms): 975 s on 8 vCPUs (AMD EPYC 9755)."]}